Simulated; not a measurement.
{"formula": "Cu6Sn5", "space_group": "C2/c", "property": "relaxed structure and ground state", "method": {"name": "HSEsol", "program": "dft", "in_general": "The crystal is relaxed with density functional theory in a plane-wave PAW code, using HSEsol, a hybrid of PBEsol with a quarter of exact exchange at short range, with spin. DFT starts from a learned potential's guess (PET-MAD or PET-OMat) where that lies near the starting structure, and from the starting structure too where the guess goes far. A few collinear magnetic orders are tried wherever a moment survives, and the relaxation keeps the starting symmetry unless such an order lowers it. All this is at 0 K, for perfectly ordered crystals, without zero-point energy, spin–orbit coupling, a Hubbard U or long-range dispersion forces. Here r²SCAN relaxes each crystal first and searches its magnetic orders. HSEsol then relaxes it again on a coarser k-mesh, and its energy is corrected to the usual mesh by the change that r²SCAN shows between the two. In HSE06, where we tested it, that leaves an error of about 2 meV per atom in an insulator, and up to 20 in a metal. Where both functionals give a crystal no moments and a gap of over 0.15 eV, and r²SCAN shows that the coarser mesh displaces its structure, that is corrected in the same way.", "caveats": ["HSEsol keeps HSE06's screening length, which HSE06's authors chose partly by its agreement with 13 solids' measured band gaps."]}, "notes": ["HSEsol began from r²SCAN's result, and ran on a coarser k-mesh. Its energy is corrected to the usual mesh by the change that r²SCAN shows between the two, which in a metal leaves it uncertain by 5 to 20 meV per atom."], "values": {"volume_Å3_per_atom": 17.29, "density_g_per_cm3": 8.51, "formation_energy_eV_per_atom": -0.047, "band_gap_eV": 0.0, "magnetic_order": "none"}, "structure": {"cell": {"a": 10.931, "b": 7.206, "c": 9.772, "beta": 98.79}, "sites": [["Cu", "4a", 0, 0, 0], ["Cu", "4e", 0, 0.1607, 0.25], ["Cu", "8f", 0.1004, 0.4734, 0.2017], ["Cu", "8f", 0.1939, 0.004, 0.8904], ["Sn", "4e", 0, 0.8, 0.25], ["Sn", "8f", 0.1089, 0.3372, 0.4708], ["Sn", "8f", 0.215, 0.154, 0.1426]], "relaxed_in": "HSEsol", "starting_structure": "a measured one from the Crystallography Open Database", "before_relaxation": {"space_group": "C2/c", "cell": {"a": 11.036, "b": 7.288, "c": 9.841, "beta": 98.81}, "sites": [["Cu", "4a", 0, 0, 0], ["Cu", "4e", 0, 0.1667, 0.25], ["Cu", "8f", 0.1, 0.4862, 0.2], ["Cu", "8f", 0.1959, 0.0069, 0.8917], ["Sn", "4e", 0, 0.8057, 0.25], ["Sn", "8f", 0.1083, 0.3472, 0.4666], ["Sn", "8f", 0.2116, 0.1667, 0.1442]]}}, "measured": ["Measured at an unlisted temperature: a = 11.036 Å, b = 7.288 Å, c = 9.841 Å and β = 98.81° (Larsson et al., Acta Crystallographica B, 1994; COD 2101211). The relaxed volume is 2.8% smaller. In the measured cell, the relaxed fractional coordinates put every atom within 0.11 Å of its measured place."], "notes_on_the_results": {"notes": ["Relaxed Cu₆Sn₅: space group C2/c, 22 atoms in the primitive cell, 17.29 Å³ per atom, 8.51 g/cm³", "Neighbours: Cu1 has 4 Cu (2 at 2.52 and 2 at 2.70 Å) and 6 Sn (2 at 2.74, 2 at 2.77 and 2 at 2.84 Å). Cu2 has 6 Cu (2 at 2.58, 2 at 2.63 and 2 at 2.70 Å) and 5 Sn (1 at 2.60, 2 at 2.63 and 2 at 2.72 Å). Cu3 and Cu4 have 3 Cu at 2.52 to 2.63 Å and 6 Sn at 2.65 to 2.80 Å. Sn1 has 7 Cu at 2.60 to 2.84 Å and 4 Sn (2 at 3.29 and 2 at 3.30 Å). Sn2 and Sn3 have 7 Cu at 2.63 to 2.80 Å and 3 Sn at 3.29 to 3.31 Å.", "Formation energy: −0.047 eV per atom, from fcc Cu (space group Fm-3m) and grey Sn (space group Fd-3m).", "Magnetism: no moments. No lower state with moments came from a search in r²SCAN.", "r²SCAN had relaxed the crystal to 17.66 Å³ per atom.", "Band gap (HSEsol): none, so it is a metal."]}, "run_times": {"this_calculation": ["The learned potential PET-MAD, first guess at the structure, which DFT may not use (22 atoms): 21 s on 4 vCPUs (Intel Xeon).", "r²SCAN single point, 6 runs (22 atoms): from 8 s (96 k-points, light settings) to 24 s (256 k-points) on 16 vCPUs, summing to 93 s.", "r²SCAN single point (22 atoms, 36 k-points): 14 s on 4 vCPUs (AMD EPYC).", "r²SCAN relaxation, 2 runs (22 atoms, 4 steps): 14 s (100 k-points) and 30 s (256 k-points) on 16 vCPUs (AMD EPYC).", "HSEsol relaxation (22 atoms, 36 k-points, 5 steps): 24 min on 32 vCPUs (Intel Xeon).", "Together these used 13 vCPU-hours."]}}